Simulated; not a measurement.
{"formula": "Ca3La3(BO3)5", "space_group": "P6_3mc", "property": "band gap under pressure", "method": {"name": "r²SCAN, from cells of slightly less and more volume with the shape and atoms relaxed, at 0 K", "program": "dft", "known_error": "In our tests of r²SCAN on nine mostly stiff crystals without moments, the gap's dE/d ln V was on average 1.0 eV from the measured one and its dE/dP 7 meV per GPa, though a soft crystal's error per GPa can be many times that."}, "notes": ["The remaining notes are on the crystal's structure and ground state.", "The gap in r²SCAN is typically 20 to 30% too narrow, by our tests."], "values": {"gap_slope_with_pressure_meV_per_GPa": 52.7, "gap_slope_with_log_volume_eV": -6.34, "least_direct_gap_slope_with_log_volume_eV": -6.41, "hydrostatic_bulk_modulus_GPa": 120}, "structure": {"cell": {"a": 10.52, "c": 6.393}, "sites": [["Ca", "6c", 0.473, 0.527, 0], ["La", "6c", 0.1563, 0.8437, 0.3202], ["B", "2a", 0, 0, 0.4852], ["B", "2b", "1/3", "2/3", 0.3355], ["B", "6c", 0.1989, 0.8011, 0.7863], ["O", "6c", 0.0754, 0.9246, 0.9786], ["O", "6c", 0.2265, 0.7735, 0.9839], ["O", "6c", 0.4096, 0.5904, 0.3351], ["O", "12d", 0.0724, 0.3738, 0.685]], "relaxed_in": "r²SCAN", "starting_structure": "a measured one from the Crystallography Open Database"}, "ground_state": {"method": "r²SCAN", "program": "dft", "energy_above_hull_meV_per_atom": 0, "band_gap_eV": 4.98, "magnetic_order": "none"}, "notes_on_the_results": {"notes": ["With 2% less and more volume (steps of 0.02 in ln V), and the shape and atoms relaxed, the pressure changes by +2.53 and −2.29 GPa, which is a bulk modulus of 120 GPa. Each 1% of volume changes a by 0.30% and c by 0.41%.", "The r²SCAN gap changes by +126 meV when squeezed and by −128 meV when stretched, so dE/d ln V is −6.34 eV and dE/dP is 52.7 meV per GPa.", "The least direct gap changes by +127 meV when squeezed and by −130 meV when stretched, so its dE/d ln V is −6.41 eV and its dE/dP is 53.2 meV per GPa."]}, "run_times": {"this_property": ["r²SCAN relaxation in a fixed cell, 5 runs (52 atoms, 96 k-points): from 39 s (1 step) to 92 s (6 steps) on 16 vCPUs (AMD EPYC), summing to 5.6 min.", "r²SCAN single point with band energies, 3 runs (52 atoms, 36 k-points, bands at 27 k-points): 36 to 44 s each on 16 vCPUs (AMD EPYC), summing to 2.0 min.", "Together these used 2.0 vCPU-hours."]}}